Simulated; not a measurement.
{"formula": "Y2HfGe2", "space_group": "P4/mbm", "property": "electric field gradients and quadrupole couplings", "method": {"name": "r²SCAN", "program": "dft", "known_error": "In our tests on 74 crystals, none a known magnet or with a U, 83 quadrupole couplings lay typically 10% from the measured ones, but small ones can be far off, and in four salts with nearly degenerate d orbitals Fe's Mössbauer splittings were mostly 1.6 to 3 times too large."}, "notes": ["The gradients are for atoms at rest. Vzz is the tensor's principal value of largest size. A coupling is the size of eQVzz/h, for the isotope's tabulated quadrupole moment Q (Stone, IAEA, INDC(NDS)-0833, 2021).", "Spin–orbit coupling is left out, which can move the gradients at and beside Hf. In our tests it moved some heavy elements' by next to nothing, and Bi's in Bi₂Se₃ by over half.", "The gradients are those of the magnetic state, whose order, uneven filling of the orbitals or slight distortion can give a site a gradient or an asymmetry that the structure's symmetry forbids. Where it makes a site's atoms differ, the largest is given. An NQR line leaves out the hyperfine field of that order, which would split it."], "caution": "Some of these results are doubtful; see the notes after them.", "values": {"sites": {"Y": {"Vzz_1e21_V_per_m2": -2.39, "asymmetry": 0.18}, "Hf": {"Vzz_1e21_V_per_m2": 19.1, "asymmetry": 0.0, "isotope": "177Hf", "quadrupole_coupling_size_MHz": 1557, "highest_NQR_line_MHz": 334}, "Ge": {"Vzz_1e21_V_per_m2": 8.08, "asymmetry": 0.25, "Vzz_axis": "at right angles to c (towards a neighbouring Ge)", "isotope": "73Ge", "quadrupole_coupling_size_MHz": 38.3, "highest_NQR_line_MHz": 6.35}}}, "structure": {"cell": {"a": 7.367, "c": 4.171}, "sites": [["Y", "4g", 0.167, 0.667, 0], ["Hf", "2b", 0, 0, 0.5], ["Ge", "4h", 0.3601, 0.8601, 0.5]], "relaxed_in": "r²SCAN", "starting_structure": "a calculated one from the Alexandria database"}, "ground_state": {"method": "r²SCAN", "program": "dft", "energy_above_hull_meV_per_atom": 118, "magnetic_order": "ferromagnetic", "kind_of_order_is_decided_in_this_method": false}, "notes_on_the_results": {"notes": ["By Löwdin's projections, Ge's p orbital along the axis of Vzz holds 0.96 electrons, and the two across it 1.14 each on average. These counts move charge from anions to cations, so they compare only between sites with like neighbours, and to about 0.03 electron. In our tests an imbalance of under 0.2 electron followed the gradient poorly.", "At Y and Hf, a coarser mesh of k-points may change the gradient by up to a quarter, or by 0.04 × 10²¹ V/m² where it is small.", "The remaining notes are on the crystal's structure and ground state.", "The magnetic order is undecided, since the lowest states are too close to rank with confidence. DFT often gives a metal weak moments that the real one lacks, so this one's may not be real."]}, "run_times": {"this_property": ["r²SCAN single point with electric field gradients, 2 runs (10 atoms, spin-polarised): 24 s (792 k-points) and 97 s (1,664 k-points) on 16 vCPUs.", "r²SCAN single point (10 atoms, 384 k-points, spin-polarised): 20 s on 16 vCPUs (AMD EPYC).", "Together these used 38 vCPU-minutes."]}}